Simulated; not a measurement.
{"step": "SiN* → N* + Si*", "face": "Mo₃Si(110)", "about": "Part of a survey of atoms and small clusters of C, B, Si and P, some with N or O, which a precursor or co-reactant might leave in the thermal atomic layer deposition of Mo3Si on itself. The slab was cut from the crystal at rev-vdW-DF2's lattice (a = 4.891 Å), and is 6.7 Å thick, with its lowest 44% of atoms held and Si outermost. In rev-vdW-DF2 it had the lowest surface energy of 15 endings of 5 low-index faces that aren't polar, each in its smallest cell, at chemical potentials midway between those of the film's equilibria with its two neighbouring solids. In rev-vdW-DF2's tests of this slab with Cl, CO and an adatom, a finer k-mesh than the energies' moved an energy of adsorption by up to 0.008 eV (0.5%), a wider cell (where the site was the same) by 0.005 eV (0.3%), and more held layers by 0.05 eV (3.1%), where the percentages are of those energies' mean size.", "method": "Plane-wave PAW DFT in our DFT code. rev-vdW-DF2 made the structures and vibrations, from starts that learned potentials proposed, and r²SCAN+rVV10, optB88-vdW and RPBE are single points on those structures. optB88-vdW is close kin to rev-vdW-DF2, so their agreement shows little, and RPBE has no dispersion, so it binds large fragments too weakly. A star marks what is adsorbed. Each fragment is alone in its cell on a clean face, where a film that grows is crowded and rough. Energies are electronic, with no zero-point energy unless they say so. The slab is Mo48Si24, with its lowest 32 atoms held, in a cell of 1.35 nm² by 22.5 Å, with a dipole correction. Its k-mesh is 2×2 shifted for structures and 3×3 shifted for energies, which are extrapolated from a Gaussian smearing of 0.2 eV. Each energy had a search for lower electronic states. rev-vdW-DF2's also tested for a magnet, and the other methods have spin only where it found one. Wavenumbers are with the slab held still, so by the reduced mass the stretch of a bond to one of its atoms is too low, by up to about half where that atom is much the lighter. Reactants and products are each at their lowest found, and apart, from runs that aren't among those timed here. Atoms count as bonded within 1.22 times the sum of their covalent radii plus 0.1 Å, and hollows of different stacking aren't told apart.", "search": "The learned potential PET-MAD began 18 scans and 40 guesses with the bonds half made, and refined the lowest, which it also tried at 24 other places. Another learned potential climbed from 32 copies of the lowest tops. DFT tried 2 of the lowest paths, and a lower one may exist. Moves between sites and conformers are taken to be faster than the step. One calculator jumped between all these structures, which is the likely cause of any warning on its trajectory's energy.", "known_errors": ["Against 15 barriers of small molecules on Ru, Rh, Ir and NiAl, derived from measurements (three are those of functionals that match molecular beams, one of them RPBE), the mean absolute error was 0.41 eV (46% of the mean size) in rev-vdW-DF2, 0.50 (55%) in r²SCAN+rVV10, 0.35 (39%) in optB88-vdW and 0.16 (18%) in RPBE. On average rev-vdW-DF2 put the 7 from the gas 0.56 eV (77%) too low, the 5 splittings on the surface 0.29 eV (31%) too low and the 3 recombinations 0.28 eV (22%) too high. In rev-vdW-DF2, 29 differences between them of over 0.2 eV (0.87 on average) were 58% off, and 86% had the right sign. So rev-vdW-DF2 missed our pass mark (0.2 eV and 25%, with differences under 50% off and 85% right in sign). RPBE met it. Trends between faces are barely tested. No measured case had a halogen, a precursor or a large ligand, or was on Mo or a silicide.", "No measured case had B, Si, P, a bare cluster or a C–C scission, and the error in an energy of formation grows with each atom.", "A random 162 steps were searched again on PET-MAD alone, about three times as hard and from another seed. In rev-vdW-DF2 its top was over 0.1 eV lower (about 14% of a typical barrier) in 24, and that much higher in 11. Only 10 of the lower ones were converged saddles that lead to the products, and those were at most 0.5 eV lower.", "As a test of the program alone, VASP made r²SCAN+rVV10 single points on the same structures for 1099 steps of smaller fragments without spin. Its barriers differed from our DFT code's by a mean 0.004 eV (0.6% of their mean size), and by at most 0.03."], "outcome": "The top is a saddle that was converged on DFT's forces, with a negative curvature along its mode. DFT relaxations from its two sides gave the structures before and after it. Those could stop at 0.05 eV/Å, so either may be a shelf and no true minimum.", "top_above_the_reactants_eV": {"rev-vdW-DF2": 0.76, "r²SCAN+rVV10": 0.87, "optB88-vdW": 0.83, "RPBE": 0.79, "range": "0.11 eV, 14% of their mean size (0.11 eV without RPBE)"}, "reaction_energy_eV": {"rev-vdW-DF2": 0.4, "r²SCAN+rVV10": 0.46, "optB88-vdW": 0.43, "RPBE": 0.3, "range": "0.16 eV, 40% of their mean size (0.06 eV without RPBE)", "signs": "agree"}, "rates": {"about": "By transition-state theory, at kT/h over the highest in free energy of the top and the two sides, with no tunnelling, diffusion or count of equivalent paths. Where two fragments meet, a constant is per site, and is to be multiplied by both coverages. The adsorbate's atoms vibrate harmonically on a rigid slab, with imaginary modes and those under 50 cm⁻¹ raised to that, which understates the entropy of what is loosely bound.", "°C": [200, 300, 400], "forward": {"rev-vdW-DF2_zero_point_change_to_the_top_eV": -0.03, "rev-vdW-DF2_prefactor_over_the_top_at_300_°C_per_s": "4.9e+12", "log10_rate_constant_per_s": {"rev-vdW-DF2": [4.9, 6.3, 7.3], "r²SCAN+rVV10": [3.8, 5.3, 6.5], "optB88-vdW": [4.1, 5.6, 6.7], "RPBE": [4.6, 6.0, 7.0], "range": [1.1, 1.0, 0.8], "range_without_RPBE": [1.1, 1.0, 0.8]}}, "backward": {"rev-vdW-DF2_zero_point_change_to_the_top_eV": -0.01, "rev-vdW-DF2_prefactor_over_the_top_at_300_°C_per_s": "2.7e+12", "log10_rate_constant_per_s": {"rev-vdW-DF2": [8.8, 9.4, 9.9], "r²SCAN+rVV10": [8.2, 8.9, 9.5], "optB88-vdW": [8.3, 9.0, 9.5], "RPBE": [7.4, 8.3, 8.9], "range": [1.4, 1.1, 1.0], "range_without_RPBE": [0.6, 0.5, 0.4]}}}, "in_rev-vdW-DF2": {"apart": {"SiN*": "N to 2 Mo and 1 Si; Si to 3 Mo and 2 Si", "N*": "N to 2 Mo and 1 Si", "Si*": "Si to 3 Mo and 1 Si"}, "along_the_path": {"before": {"eV_against_the_top_on_the_structures_mesh": -0.18, "parting_N1–Si2_Å": 1.9, "bonded": "N to 3 Mo and 1 Si; Si to 3 Mo and 2 Si"}, "top": {"eV_against_the_top_on_the_structures_mesh": 0.0, "parting_N1–Si2_Å": 2.5, "bonded": "N to 3 Mo and 1 Si; Si to 3 Mo and 2 Si"}, "after": {"eV_against_the_top_on_the_structures_mesh": -0.03, "parting_N1–Si2_Å": 2.93, "bonded": "N to 3 Mo and 1 Si; Si to 3 Mo and 2 Si"}}, "at_the_top": {"bonds_to_the_slab_Å": {"N1–Si(s)": [1.86], "N1–Mo(s)": [2.1, 2.14, 2.19], "Si2–Si(s)": [2.4, 2.79], "Si2–Mo(s)": [2.5, 2.75, 2.77]}, "bader_charge_e": -1.56, "bader_charges_e": {"N1": -1.55, "Si2": -0.01}, "work_function_eV": {"clean": 4.7, "with_it": 4.75}, "d_band_centre_of_the_bonded_atoms_when_clean_eV": -0.35, "largest_move_of_a_slab_atom_Å": 0.21, "wavenumbers_cm-1": "74i 249 295 311 429 510", "structure_Å": "N1 0.00 0.00 0.08; Si2 -1.50 1.85 0.83; Mo(s) -0.84 0.86 -1.65; Mo(s) 1.20 -0.61 -1.59; Mo(s) -1.12 -1.79 -0.50; Si(s) 1.16 1.46 0.10; Mo(s) -2.85 2.25 -1.56; Mo(s) -0.37 3.59 -0.56; Si(s) -2.97 0.09 0.13"}}, "run_times": ["a search for a fragment's poses with the learned potential PET-MAD (74 atoms): 127 s on 16 vCPUs (AMD EPYC).", "a search for a step's saddles with the learned potential PET-MAD (74 atoms): 261 s on 16 vCPUs (AMD EPYC).", "rev-vdW-DF2 search for a saddle and its ends in our DFT code, with the learned potential PET-MAD choosing the steps, 2 runs (74 atoms): 376 to 386 s each on 16 vCPUs (AMD EPYC).", "rev-vdW-DF2 relaxation of a slab in our DFT code (72 atoms): 31 s on 16 vCPUs (AMD EPYC).", "rev-vdW-DF2 single point on a slab in our DFT code, with a search for lower electronic states, 3 runs (72 to 74 atoms): 19 to 259 s each on 16 vCPUs (AMD EPYC).", "r²SCAN+rVV10 single point on a slab in our DFT code, with a search for lower electronic states, 2 runs (72 to 74 atoms): 95 to 198 s each on 16 vCPUs (AMD EPYC, Intel Xeon).", "optB88-vdW single point on a slab in our DFT code, with a search for lower electronic states, 2 runs (72 to 74 atoms): 30 to 45 s each on 16 vCPUs (AMD EPYC).", "RPBE single point on a slab in our DFT code, with a search for lower electronic states, 2 runs (72 to 74 atoms): 39 to 42 s each on 16 vCPUs (AMD EPYC).", "searches for saddles and their ends with a learned potential, and not DFT (74 atoms): 7 s on one shared H100.", "rev-vdW-DF2 force constants of an adsorbate by finite differences in our DFT code (74 atoms): 186 s on 16 vCPUs (AMD EPYC)."]}